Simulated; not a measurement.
{"formula": "LiRu2B2", "space_group": "P4/mbm", "property": "Mössbauer parameters", "of": {"nucleus": "99Ru"}, "method": {"name": "r²SCAN", "program": "dft", "known_error": "In our tests its isomer shifts missed 11 measured ones by 0.06 mm/s on average, of a range of 1.9."}, "notes": ["The parameters are for atoms at rest. Velocities are for the γ ray of 89.4 keV. The coupling is eQVzz, for the excited level's tabulated quadrupole moment Q of +231 mb (Stone, IAEA, INDC(NDS)-0833, 2021).", "The isomer shift is against Ru metal, from the density at the nucleus by a straight line that is fitted to the measured shifts of 11 sites. Four of those are complex ions, which we calculated in salts of our own choice. We haven't compared this nucleus's calculated couplings with measured ones."], "values": {"sites": {"Ru": {"isomer_shift_mm_per_s": -0.38, "quadrupole_coupling_mm_per_s": 0.16, "Vzz_1e21_V_per_m2": 2.08, "asymmetry": 0.69, "Vzz_axis": "along c"}}}, "structure": {"cell": {"a": 5.774, "c": 2.87}, "sites": [["Li", "2a", 0, 0, 0], ["Ru", "4h", 0.1708, 0.6708, 0.5], ["B", "4g", 0.3816, 0.8816, 0]], "relaxed_in": "r²SCAN", "starting_structure": "a calculated one from the Open Quantum Materials Database"}, "ground_state": {"method": "r²SCAN", "program": "dft", "energy_above_hull_meV_per_atom": 0, "magnetic_order": "none"}, "notes_on_the_results": {"notes": ["By Löwdin's projections, Ru's d orbitals hold 7.30 electrons, and dxy + dx²−y² − (dxz + dyz)/2 − dz² is +0.29, with z along the axis of Vzz. These counts move charge from anions to cations, so they compare only between sites with like neighbours, and to about 0.03 electron. A positive imbalance makes Vzz more positive, but uneven p orbitals, which aren't counted, often outweigh it."]}, "run_times": {"this_property": ["r²SCAN single point with electric field gradients (10 atoms, 4,032 k-points): 18 s on 16 vCPUs (Intel Xeon).", "r²SCAN single point with electric field gradients (10 atoms, 1,944 k-points): 29 s on 4 vCPUs (Intel Xeon).", "r²SCAN single point (10 atoms, 900 k-points): 26 s on 4 vCPUs (Intel Xeon).", "Together these used 8.5 vCPU-minutes."]}}